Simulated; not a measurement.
{"formula": "ScMg8Au6", "space_group": "R-3", "property": "relaxed structure and formation energy", "method": {"name": "r²SCAN", "program": "our DFT code", "known_error": "On alloys and other crystals with few anions or none in our tests, it missed measured formation enthalpies by 0.05 eV per atom and volumes by 1.5% on average. Its competing phases and elements may have used any of our builds. Put on one zero, their energies agreed within 0.13 meV per atom in nine of ten, but about one magnetic run in fifty ended in another state."}, "notes": ["A learned potential took the relaxation's first steps, and DFT finished it. No distortion of lower symmetry was looked for, except any that an order of spins or orbitals brings, so the crystal may be unstable against one.", "The values with spin–orbit coupling rest on a further run, with no atom moved. All the others leave it out. In our tests on six compounds, our DFT code and VASP differed by 0.01 eV per atom on average in the coupling's effect on the formation energy.", "The hull is built from a list of measured and predicted phases of these elements, in the same method. Most of those were relaxed by a learned potential and then loosely by DFT, which in a few left the potential's cell as it was.", "In our tests the cohesive energies of 22 transition metals missed by 0.4 eV per atom on average, and a compound carries its elements' errors in proportion.", "The states at the Fermi level are averaged over about 0.1 eV.", "A label such as Mg1 counts that element's sites, in the structure's order.", "The formation energy is relative to hcp Sc (ferromagnetic in r²SCAN, unlike the real metal; the moments lower that metal by about 40 meV per Sc atom), hcp Mg and fcc Au.", "Our list of phases has no other structure of this formula, so none was compared."], "structure": {"cell": {"a": 7.889, "c": 16.849}, "sites": [["Sc", "3a", 0, 0, 0], ["Mg", "6c", 0, 0, 0.3334], ["Mg", "18f", 0.0008, 0.3335, 0.8832], ["Au", "18f", 0.0008, 0.3361, 0.0538]], "relaxed_in": "r²SCAN", "before_relaxation": {"source": "a calculated one from the Alexandria database", "space_group": "R-3", "cell": {"a": 7.961, "c": 16.991}, "sites": [["Sc", "3a", 0, 0, 0], ["Mg", "6c", 0, 0, 0.3329], ["Mg", "18f", 0.0007, 0.3323, 0.8835], ["Au", "18f", 0.0007, 0.3362, 0.0545]]}}, "values": {"formation_energy_eV_per_atom": -0.565, "energy_above_hull_meV_per_atom": 35, "cohesive_energy_eV_per_atom": 3.11, "band_gap_eV": 0.0, "states_at_fermi_level_per_eV_per_atom": 0.37, "unenhanced_sommerfeld_coefficient_mJ_per_K2_per_mol_of_atoms": 0.87, "density_g_per_cm3": 7.8, "volume_Å3_per_atom": 20.18, "magnetic_order": "none", "formation_energy_with_spin_orbit_eV_per_atom": -0.587, "band_gap_with_spin_orbit_eV": 0.0, "states_at_fermi_level_with_spin_orbit_per_eV_per_atom": 0.4, "dimensions_of_bonding": 3, "is_polar": false, "nearest_neighbours_Å": {"Mg–Au": 2.74, "Sc–Au": 2.8}, "neighbours": {"Sc": "6 Au at 2.80 Å and 6 Mg at 3.28 Å", "Mg1": "6 Au (3 at 2.77 and 3 at 2.78 Å) and 6 Mg (3 at 3.28 and 3 at 3.29 Å)", "Mg2": "5 Au at 2.74 to 2.87 Å, 5 Mg at 3.11 to 3.29 Å and 1 Sc at 3.28 Å", "Au": "7 Mg at 2.74 to 2.87 Å, 1 Sc at 2.80 Å and 3 Au (1 at 3.16 and 2 at 3.21 Å)"}, "lowest_mixture_of_other_formulas": [{"formula": "Mg5Au3", "space_group": "I4/mcm", "share_of_atoms": 0.533, "formation_energy_eV_per_atom": -0.542, "structure_is_from": "Alexandria"}, {"formula": "ScMgAu2", "space_group": "Fm-3m", "share_of_atoms": 0.267, "formation_energy_eV_per_atom": -0.781, "structure_is_from": "the Materials Project"}, {"formula": "Mg2Au", "space_group": "Pnma", "share_of_atoms": 0.2, "formation_energy_eV_per_atom": -0.512}], "energy_above_that_mixture_meV_per_atom": 35}, "notes_on_the_results": {"notes": ["No lower state came from starting with parallel spins."]}, "run_times": {"relaxation_and_ground_state": ["The learned potential PET-MAD, first guess at the structure, which DFT may not use (15 atoms): 14 s on 4 vCPUs (AMD EPYC).", "Our DFT code, r²SCAN single point, 2 runs (15 atoms): 16 s (5×5×5 k-mesh, light settings) and 36 s (50 k-points, spin-polarised) on 4 vCPUs (Intel Xeon).", "Our DFT code, r²SCAN single point, 3 runs (15 atoms): from 5 s (5×5×5 k-mesh, spin-polarised, light settings) to 19 s (324 k-points) on 16 vCPUs, summing to 30 s.", "Our DFT code, r²SCAN relaxation, 2 runs (15 atoms): 12 s (162 k-points, 5 steps) and 13 s (324 k-points, 4 steps) on 16 vCPUs (AMD EPYC).", "Our DFT code, r²SCAN single point with band energies (15 atoms, 162 k-points, bands at 145 k-points): 10 s on 16 vCPUs (AMD EPYC).", "Our DFT code, r²SCAN single point with density of states (15 atoms, 4×4×4 k-mesh, 8×8×8 k-mesh for the density of states): 8 s on 16 vCPUs (AMD EPYC).", "Our DFT code, r²SCAN+SOC single point with density of states (15 atoms, 4×4×4 k-mesh, 8×8×8 k-mesh for the density of states): 26 s on 16 vCPUs (AMD EPYC).", "Together these used 31 vCPU-minutes."]}}